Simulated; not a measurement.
{"formula": "Ca4Ni2Zn3", "space_group": "C2/m", "property": "surface energy and work function", "of": {"face": "(1 0 0)", "termination": "Ca, with Zn at 1.93 Å beneath it as cut"}, "method": {"name": "r²SCAN on a slab", "program": "dft", "known_error": "In our r²SCAN tests, work functions were 0.2 eV too low on average and up to 0.7 (37 faces of 16 crystals), and five elements' mean surface energies within 21% of measurement; compounds' are untested."}, "notes": ["The slab has no spin, so any moment that Ni would take up at the face is left out.", "The surface stress is rough: in our test on one face of a metal, it went from 0.8 to 1.9 N/m with the mesh and the thickness.", "The cut breaks 14.4 Ca–Ca (3.53 Å), 14.4 Ca–Zn (3.21 Å) and 7.2 Ca–Ni (3.28 Å) bonds per nm², for the two new faces together.", "The slab is bare and stoichiometric. A learned potential (PET-OMat) chose its cut and starting positions, from which r²SCAN relaxed it. A reconstruction may have been missed, and no other thickness was tried."], "structure": {"cell": {"a": 15.442, "b": 3.921, "c": 7.085, "beta": 109.49}, "sites": [["Ca", "4i", 0.2306, 0, 0.1894], ["Ca", "4i", 0.4253, 0, 0.628], ["Ni", "4i", 0.4127, 0, 0.0481], ["Zn", "2a", 0, 0, 0], ["Zn", "4i", 0.0978, 0, 0.7523]], "relaxed_in": "r²SCAN", "starting_structure": "a calculated one from the Alexandria database", "slab": {"atoms": 18, "thickness_A": 14.6, "surface_cell": {"a": 3.92, "b": 7.09, "gamma": 90.0}}}, "values": {"surface_energy_J_per_m2": 0.64, "work_function_eV": 2.59, "tensile_surface_stress_averaged_over_directions_N_per_m": 0.0, "outer_atoms_move_out_from_slab_middle_A": {"Ca": -0.32}}, "ground_state": {"method": "r²SCAN", "program": "dft", "energy_above_hull_meV_per_atom": 13, "magnetic_order": "none"}, "run_times": {"this_property": ["The learned potential PET-OMat, first guess at the structure, which DFT may not use (9 atoms): 12 s on 4 vCPUs (AMD EPYC).", "The learned potential PET-OMat, screening and relaxations of candidate slabs, 3 runs (at most 112 atoms): from 31 s (1 face) to 2.4 min (14 faces) on 16 vCPUs, summing to 3.5 min.", "r²SCAN relaxation in a fixed cell, 3 runs (cell with vacuum): from 20 s (18 atoms, 50 k-points, 4 steps) to 53 s (54 atoms, 18 k-points, 5 steps) on 16 vCPUs, summing to 2.0 min.", "r²SCAN single point, 6 runs: from 20 s (9 atoms, 980 k-points) to 90 s (9 atoms, 1,008 k-points) on 16 vCPUs, summing to 5.2 min.", "Together these used 2.9 vCPU-hours.", "These runs were for 3 cuts of its faces together."]}}